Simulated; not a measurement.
{"formula": "Pt3Cu6Au", "space_group": "P2_1/m", "property": "Mössbauer parameters", "of": {"nucleus": "197Au"}, "method": {"name": "r²SCAN", "program": "dft", "known_error": "Those of linear gold(I) were 11 to 38% too small, and those of square-planar gold(III) up to 1.9 mm/s off, most of all where the measured one is near zero."}, "notes": ["Spin–orbit coupling is left out, which can move the gradients at and beside Pt and Au. In our tests it moved some heavy elements' by next to nothing, and Bi's in Bi₂Se₃ by over half."], "structure": {"cell": {"a": 8.136, "b": 3.858, "c": 8.493, "beta": 93.27}, "sites": [["Pt", "2e", 0.052, 0.25, 0.3992], ["Pt", "2e", 0.2535, 0.25, 0.9898], ["Pt", "2e", 0.8467, 0.25, 0.8036], ["Cu", "2e", 0.1465, 0.25, 0.7011], ["Cu", "2e", 0.3521, 0.25, 0.2917], ["Cu", "2e", 0.5497, 0.25, 0.9071], ["Cu", "2e", 0.6531, 0.25, 0.1988], ["Cu", "2e", 0.7529, 0.25, 0.4987], ["Cu", "2e", 0.9494, 0.25, 0.1017], ["Au", "2e", 0.4456, 0.25, 0.6084]], "relaxed_in": "r²SCAN", "starting_structure": "a calculated one from the Alexandria database"}, "values": {"sites": {"Au": {"isomer_shift_mm_per_s": null, "quadrupole_splitting_mm_per_s": 0.59, "Vzz_1e21_V_per_m2": 5.56, "asymmetry": 0.1, "Vzz_axis": "at 54° to its shortest bond (to Cu)"}}}, "ground_state": {"method": "r²SCAN", "program": "dft", "energy_above_hull_meV_per_atom": 12, "magnetic_order": "none"}, "notes_on_the_results": {"notes": ["The parameters are for atoms at rest. Velocities are for the γ ray of 77.3 keV. The splitting has the sign of eQVzz, for the ground level's tabulated quadrupole moment Q of +547 mb (Stone, IAEA, INDC(NDS)-0833, 2021).", "At Au the isomer shift comes out as +1.85 mm/s.", "By Löwdin's projections in the DFT code, Au's d orbitals hold 9.75 electrons, and dxy + dx²−y² − (dxz + dyz)/2 − dz² is −0.01, with z along the axis of Vzz. These counts move charge from anions to cations, so they compare only between sites with like neighbours, and to about 0.03 electron. A positive imbalance makes Vzz more positive, but uneven p orbitals, which aren't counted, often outweigh it.", "The isomer shift is against a source in Pt, from the density at the nucleus by a straight line that is fitted to the measured shifts of 12 sites. It misses those by nearly a fifth of their range, so the shift isn't given as a value."]}, "run_times": {"this_property": ["r²SCAN single point with electric field gradients (20 atoms, 720 k-points): 2.1 min on 16 vCPUs (Intel Xeon).", "r²SCAN single point with electric field gradients on a coarser k-mesh as a check (20 atoms, 324 k-points): 40 s on 16 vCPUs (Intel Xeon).", "r²SCAN single point (20 atoms, 324 k-points): 2.3 min on 16 vCPUs (Intel Xeon).", "Together these used 81 vCPU-minutes."]}}